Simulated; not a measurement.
{"formula": "Sr2Ga7Al", "space_group": "P-4m2", "property": "optical response and colour of a metal", "method": {"name": "r²SCAN", "program": "dft", "known_error": "In our tests on 21 metals, its reflectance near 633 nm missed the measured one by 4 percentage points in the median, but by 19 to 28 in copper, TiN and AuAl₂, and in an earlier test by 38 in VN."}, "notes": ["The spectrum is that of independent particles, without local fields or spin–orbit coupling. The free electrons' damping isn't calculated, but taken as 0.1 eV. The transitions between bands are smeared by 0.1 eV, and their lifetimes, which would smooth peaks and dips, are left out.", "A reflectance is a flat surface's at normal incidence, and the colour is that of its mirror reflection in daylight. They and ε are means over polarisations. The film is free-standing and has that mean ε, and the sunlight is AM1.5G. The sphere is far smaller than the wavelength, and a value for a range is a mean over photon energy.", "The lowest plasmon is taken as the first energy at which ε₁ rises through zero with an ε₂ under 2, or under 5 if that zero is sharp. The strongest peak of energy loss can lie far higher. Over 8 eV ε₁ often grazes zero, so the plasmon can be many eV wide, and another zero could have counted. Its energy hasn't been tested against measurement."], "structure": {"cell": {"a": 4.413, "c": 10.764}, "sites": [["Sr", "2g", 0, 0.5, 0.2467], ["Ga", "1a", 0, 0, 0], ["Ga", "1b", 0.5, 0.5, 0], ["Ga", "1c", 0.5, 0.5, 0.5], ["Ga", "2g", 0, 0.5, 0.634], ["Ga", "2g", 0, 0.5, 0.8684], ["Al", "1d", 0, 0, 0.5]], "relaxed_in": "r²SCAN", "starting_structure": "a calculated one from the Alexandria database"}, "values": {"unscreened_plasma_energy_of_free_electrons_eV": 4.33, "least_unscreened_plasma_energy_over_polarisations_eV": 2.42, "polarisation_of_plasmon_and_onset": "across c", "lowest_plasmon_eV": 12.98, "interband_onset_eV": null, "reflectance_percent": {"450 nm": 64, "550 nm": 59, "633 nm": 58, "650 nm": 58}, "permittivity_at_633_nm": {"ε1": 5.6, "ε2": 31}, "interband_ε2": {"0.5 eV": 41, "0.75 eV": 23, "1 eV": 18, "1.25 eV": 17, "1.5 eV": 21, "2 eV": 30, "3 eV": 21, "5 eV": 5.1}, "colour_CIELAB": {"L*": 81, "a*": 1, "b*": -3, "C*": 4}, "sunlight_absorbed_by_an_opaque_piece_percent": 39, "daylight_through_a_10_nm_film_percent": 14, "width_of_hyperbolic_range_eV": 0.21, "absorption_of_a_small_sphere_in_water_um2_per_um3": {"400 to 700 nm": 9.5, "700 to 1350 nm": 4.8}, "mean_interband_ε2_from_800_to_2500_nm": 22}, "ground_state": {"method": "r²SCAN", "program": "dft", "energy_above_hull_meV_per_atom": 4, "magnetic_order": "none"}, "notes_on_the_results": {"notes": ["The free electrons' plasma energy is 4.33 eV (5.0 across c and 2.4 along c). The plasmon is given for light polarised across c, where the crystal conducts best. That polarisation's ε₁ first rises through zero at 1.52 eV, but with an ε₂ of 18 that is too damped to count as a plasmon. The lowest zero that is sharp, or has little loss, is the plasmon at 12.98 eV.", "Up to 8 eV, the mean ε₂ of the transitions between bands has a local peak of 31 at 2.0 eV. For light polarised across c, the ε₂ of the transitions between bands is already over 1 at 0.3 eV, the lowest energy that is looked at, so no onset is given. A clear window, in which it stays under 1 just above the plasmon, is looked for only where the plasmon lies under 5 eV.", "Between 0.5 and 5 eV, a small sphere of it in water absorbs with its most prominent peak at 1.52 eV, where its cross-section for each volume is 6.6 μm² per μm³ and ε is 0.14 + 18i for the polarisation that absorbs most. By 5 eV that cross-section has risen further, to 73. The sphere's plasmon needs ε₁ near −3.5 and a small ε₂.", "From 0.79 eV to 1.00 eV the crystal is hyperbolic: ε₁ is negative for one polarisation and positive for another, and in both larger in size than ε₂. The loss matters least at 0.86 eV, where ε is −37 + 29i across c and 16 + 13i along c. Its lower end is set by the positive ε₁, and just beyond it ε is 14 + 14i along c. Its upper end is set by the negative ε₁, and just beyond it ε is −24 + 24i across c."]}, "run_times": {"this_property": ["r²SCAN single point with independent-particle optics (10 atoms, 294 k-points, 147-point k-mesh for the optics, 128 bands, k·p interpolation between the k-points): 89 s on 4 vCPUs (AMD EPYC)."]}}